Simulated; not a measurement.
{"series": "Permittivity and gap: perovskite AZrO₃, as a (001) film at +3% biaxial strain", "what_changes": "A", "about": "These values are gathered from the members' own records, and the series may have further members that aren't given here. A pair of members is compared in the methods that have both. The methods disagree on it if two put it in opposite orders, each by more than any stated margin, and it's otherwise too close to tell if one is within that margin. Signs are counted likewise. A percentage is null where the mean size is within the margin. Agreement between methods doesn't show that they're right.", "quantities": [{"quantity": "1000 over the static permittivity normal to the film", "methods_and_checks": ["DFT in VASP at 0 K, in small ordered cells, from structures that the learned potential PET-MAD proposed. Each functional has its own relaxations. A ferroelectric cell's permittivity is that of one frozen domain. So a dopant or strain that makes it more polar can lower it here, and yet raise it at room temperature, by bringing the Curie point nearer. No such permittivity has a check against measurements. Of the checks against measurements that bear on such cells, r²SCAN+rVV10 passed 2 and missed 1, as the members' records say."], "agreement": {"margin": 0.5, "all methods": {"on_each_pair's_order": {"agree": 3, "disagree": 0}}}}, {"quantity": "1000 over the mean static permittivity", "methods_and_checks": ["DFT in VASP at 0 K, in small ordered cells, from structures that the learned potential PET-MAD proposed. Each functional has its own relaxations. A ferroelectric cell's permittivity is that of one frozen domain. So a dopant or strain that makes it more polar can lower it here, and yet raise it at room temperature, by bringing the Curie point nearer. No such permittivity has a check against measurements. Of the checks against measurements that bear on such cells, r²SCAN+rVV10 passed 2 and missed 1, as the members' records say."]}, {"quantity": "the permittivity between fields of ±1 MV/cm normal to the film", "methods_and_checks": ["DFT in VASP at 0 K, in small ordered cells, from structures that the learned potential PET-MAD proposed. Each functional has its own relaxations. For such cells it has no check against measurements."], "agreement": {"margin": 1.1, "all methods": {"on_each_pair's_order": {"agree": 3, "disagree": 0}}}}, {"quantity": "the gap, in eV", "methods_and_checks": ["DFT in VASP at 0 K, in small ordered cells, from structures that the learned potential PET-MAD proposed. Each functional has its own relaxations, but for the hybrids and any G₀W₀, which are on the r²SCAN+rVV10 structures. Of the checks against measurements that bear on such cells, HSE06 passed 1 and missed none, as the members' records say."], "agreement": {"margin": 0.02, "all methods": {"on_each_pair's_order": {"agree": 3, "disagree": 0}}}}]}